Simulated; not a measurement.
{"formula": "Li3SbS3", "space_group": "Pna2_1", "property": "dielectric response", "method": {"name": "r²SCAN perturbation theory, at 0 K", "program": "dft", "known_error": "In our tests against measurements, in r²SCAN, electronic permittivities of main-group and closed-shell compounds were typically 4% too high (65 crystals), and static ones under 20 were 4% off (85, mostly measured at room temperature)."}, "notes": ["The indices and the reflectance, at normal incidence, hold well below the gap and above the vibrations, and the polarisability is by Clausius and Mossotti's relation. A single permittivity is a mean over directions, and the single index and the reflectance follow from the mean electronic permittivity. The principal indices are listed lowest first, and the birefringence is their spread.", "Tensors have x along a and y in the plane of a and b, and a Born tensor is that of the atom at its site's listed position, with a row for each direction of the field. An element's sites are numbered in the structure's order.", "The listed frequencies are harmonic, at Γ and transverse, with each degenerate set given once. Stability away from Γ wasn't calculated.", "The static permittivity is for a cell that keeps its shape, so it leaves out any part from a piezoelectric strain.", "The values leave out spin–orbit coupling.", "The remaining notes are on the crystal's structure and ground state.", "The gap in r²SCAN is typically 20 to 30% too narrow, by our tests."], "caution": "Some of these results are doubtful; see the notes after them.", "structure": {"cell": {"a": 8.005, "b": 6.796, "c": 10.128}, "sites": [["Li", "4a", 0.06, 0.0436, 0], ["Li", "4a", 0.0888, 0.3458, 0.4585], ["Li", "4a", 0.2431, 0.3747, 0.1588], ["Sb", "4a", 0.2368, 0.3948, 0.7751], ["S", "4a", 0.0368, 0.1384, 0.2663], ["S", "4a", 0.1607, 0.696, 0.4583], ["S", "4a", 0.178, 0.7041, 0.0818]], "relaxed_in": "r²SCAN", "starting_structure": "a calculated one from the Materials Project"}, "values": {"static_permittivity": 11.5, "electronic_permittivity": 5.03, "ionic_permittivity": 6.48, "refractive_index": 2.24, "principal_refractive_indices": [2.144, 2.244, 2.339], "birefringence": 0.195, "reflectance_below_the_gap": 0.147, "electronic_polarisability_Å3_per_formula_unit": 18.9, "static_permittivity_tensor": [[8.36, 0, 0], [0, 9.26, 0], [0, 0, 16.9]], "electronic_permittivity_tensor": [[4.6, 0, 0], [0, 5.03, 0], [0, 0, 5.47]], "born_charges_e": [{"site": "Li1", "mean": 1.11, "tensor": [[1.13, 0.07, 0.18], [0.15, 0.92, -0.23], [0.06, -0.29, 1.27]]}, {"site": "Li2", "mean": 1.14, "tensor": [[1.08, -0.05, 0.05], [0.3, 1.21, 0.12], [-0.04, -0.24, 1.12]]}, {"site": "Li3", "mean": 1.13, "tensor": [[1.07, -0.05, 0.04], [0.28, 1.24, -0.08], [-0.06, 0.17, 1.07]]}, {"site": "Sb", "mean": 2.43, "tensor": [[1.88, 0.32, -0.03], [0.25, 2.39, -0.05], [-0.05, -0.03, 3.01]]}, {"site": "S1", "mean": -1.94, "tensor": [[-2.1, 0.47, -0.01], [0.73, -2.04, 0.03], [-0.02, 0.03, -1.69]]}, {"site": "S2", "mean": -1.92, "tensor": [[-1.54, -0.07, -0.01], [-0.29, -1.89, 0.64], [0.3, 0.8, -2.34]]}, {"site": "S3", "mean": -1.93, "tensor": [[-1.53, -0.07, -0.09], [-0.39, -1.83, -0.63], [-0.54, -0.67, -2.44]]}], "infrared_active_frequencies_cm-1": [55, 71, 71, 71, 75, 79, 86, 99, 102, 103, 115, 120, 127, 131, 138, 144, 153, 162, 167, 169, 181, 182, 183, 196, 198, 199, 219, 231, 236, 249, 260, 263, 264, 281, 283, 284, 293, 305, 306, 306, 316, 316, 317, 322, 325, 327, 332, 337, 339, 342, 349, 357, 361, 365, 372, 383, 395, 398, 401, 407], "permittivity_that_each_adds": [0.0, 0.33, 0.0, 0.0, 0.0, 0.0, 0.77, 0.0, 0.01, 0.17, 0.06, 0.08, 1.23, 0.01, 0.13, 0.02, 0.01, 0.0, 0.01, 0.02, 0.0, 0.0, 0.0, 0.0, 0.03, 0.1, 0.01, 0.02, 0.31, 0.0, 0.03, 0.26, 0.02, 0.02, 0.32, 0.22, 0.69, 0.02, 0.12, 0.22, 0.0, 0.16, 0.31, 0.09, 0.05, 0.05, 0.05, 0.01, 0.01, 0.07, 0.01, 0.01, 0.23, 0.03, 0.0, 0.04, 0.0, 0.0, 0.0, 0.1], "other_optical_frequencies_cm-1": [63, 70, 88, 94, 104, 128, 174, 179, 182, 206, 259, 260, 276, 296, 303, 308, 339, 354, 368, 380, 394], "highest_polar_longitudinal_frequency_cm-1": 446}, "ground_state": {"method": "r²SCAN", "program": "dft", "energy_above_hull_meV_per_atom": 0, "magnetic_order": "none"}, "notes_on_the_results": {"notes": ["The k-mesh may be coarse for the vibrations. It wasn't refined further, since a small error in their forces would change the static permittivity by under 4%.", "Of the 6.48 that the ions add to the mean permittivity, 1.23 comes from the vibration at 127 cm⁻¹ (kinetic energy 69% Li and 27% S), 0.77 from that at 86 cm⁻¹ (71% S, 15% Sb and 14% Li) and 0.69 from that at 293 cm⁻¹ (60% S and 31% Li). The lowest vibration that adds 0.1 or more is at 71 cm⁻¹ (61% Sb and 33% S), and adds 0.33. The polar vibrations' mean frequency, weighted by what each adds and taken over inverse squares, is 141 cm⁻¹.", "The lowest optical vibration's kinetic energy is 68% Sb and 28% S, and the highest one's 87% Li and 11% S.", "The remaining notes are on the crystal's structure and ground state.", "Learned potentials relaxed some other structures of this formula and put them higher, and DFT didn't calculate them, so one may still be lower."]}, "run_times": {"this_property": ["r²SCAN DFPT Γ-point phonons, permittivity and Born charges with their ground state (28 atoms, 36 k-points, further k-points of its own for the field's response): 3.4 min on 16 vCPUs (Intel Xeon)."]}}